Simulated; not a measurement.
{"material": "amorphous Ge₂₆Se₄₃Te₃₁", "nominal_atomic_percent": {"Ge": 26.0, "Se": 43.0, "Te": 31.0}, "how_its_cells_were_made": "A learned potential (a NEP) cooled 6 melts of about 100 atoms (starting temperature 1200 K) at 0.7 K/ps, under 0.3 GPa, and another, PET-MAD, annealed them. VASP, in r²SCAN+rVV10 without spin, then relaxed each glass's atoms and volume at 0 K. The melts were cooled under a load, which was chosen to bring six trial glasses near their measured densities. So fast a quench leaves more disorder than a real glass has, and the composition may really crystallise or unmix.", "cell": "Number 4 of 6. One cell's values scatter about the glass's.", "atoms_in_the_cell": {"Ge": 26, "Se": 43, "Te": 31}, "structure": {"method": "A learned potential's quench, last relaxed in r²SCAN+rVV10 by our DFT code.", "cubic_cell_side_angstrom": 14.999, "positions_angstrom": {"Ge": [[4.99, 4.8, 12.72], [8.52, 2.58, 11.08], [0.44, 14.34, 2.73], [10.56, 5.21, 2.38], [5.56, 8.26, 12.36], [1.68, 2.47, 8.55], [10.32, 2.37, 1.36], [12.14, 2.25, 11.45], [4.49, 8.52, 3.05], [0.63, 2.71, 11.42], [12.01, 7.95, 10.14], [2.63, 1.6, 4.0], [7.84, 10.84, 13.76], [11.09, 4.66, 9.79], [6.11, 8.97, 8.53], [10.53, 9.67, 12.88], [14.03, 6.27, 2.24], [1.24, 8.85, 0.71], [2.03, 11.05, 3.4], [10.32, 0.4, 8.34], [1.87, 12.33, 14.97], [0.83, 4.53, 3.86], [13.61, 10.3, 11.31], [6.31, 6.28, 5.77], [0.56, 1.56, 5.38], [8.48, 8.17, 3.36]], "Se": [[9.12, 11.24, 11.78], [4.54, 0.73, 5.11], [14.0, 0.96, 11.99], [12.62, 10.65, 13.46], [12.46, 4.58, 11.77], [8.5, 7.2, 5.57], [11.77, 2.44, 9.0], [4.92, 7.2, 7.43], [10.42, 3.17, 3.6], [0.01, 3.88, 9.44], [6.62, 3.89, 6.09], [14.32, 3.94, 2.12], [11.69, 6.41, 8.33], [10.2, 0.23, 6.03], [3.31, 9.63, 4.79], [14.24, 7.99, 10.97], [13.9, 0.83, 3.82], [10.18, 1.53, 12.56], [4.08, 10.17, 8.68], [0.81, 0.52, 7.48], [12.01, 6.73, 3.5], [10.55, 7.49, 11.97], [3.05, 3.85, 3.47], [8.06, 12.74, 0.15], [5.04, 6.34, 3.77], [1.56, 10.27, 13.78], [7.1, 8.23, 10.55], [8.52, 6.33, 1.84], [3.46, 11.97, 1.73], [2.56, 1.58, 10.57], [0.16, 9.9, 2.51], [8.82, 4.83, 10.38], [5.53, 10.33, 13.54], [0.7, 6.88, 3.82], [3.4, 7.82, 1.02], [11.23, 4.35, 0.28], [14.9, 3.77, 5.91], [9.17, 9.15, 14.75], [3.94, 5.62, 10.76], [2.18, 0.71, 1.86], [3.06, 3.81, 7.18], [6.46, 6.44, 13.66], [0.23, 12.17, 8.43]], "Te": [[4.85, 14.86, 14.9], [6.57, 3.48, 2.58], [14.24, 7.38, 14.91], [0.77, 11.67, 10.89], [6.78, 13.79, 6.84], [11.74, 10.43, 9.49], [4.24, 14.02, 8.16], [0.35, 10.05, 7.0], [6.68, 9.85, 2.55], [7.84, 2.23, 0.52], [12.37, 13.86, 8.84], [7.06, 14.26, 13.37], [0.91, 4.51, 13.29], [11.5, 13.84, 3.07], [5.38, 3.39, 8.23], [8.1, 12.31, 8.68], [2.81, 14.03, 13.25], [3.24, 3.75, 14.41], [4.47, 12.24, 10.14], [11.54, 0.21, 0.61], [6.2, 0.77, 3.16], [12.8, 9.9, 5.84], [7.9, 0.94, 9.19], [10.69, 9.64, 3.38], [3.07, 7.7, 11.94], [6.1, 2.54, 12.02], [11.5, 12.77, 6.24], [14.48, 13.14, 0.66], [9.44, 12.12, 3.85], [8.22, 9.93, 7.29], [0.93, 12.88, 4.81]]}}, "density": {"method": "The volume that VASP's r²SCAN+rVV10 gave after the learned potential's quench.", "known_error": "It was about 4% under the measured density in 32 chalcogenide glasses and films.", "g_per_cm3": 4.55}, "thermal_conductivity": {"method": "Calculated by the harmonic theory of Allen and Feldman, in r²SCAN+rVV10 without spin, by our plane-wave PAW DFT code. That relaxed the cell's atoms again at its volume, to 0.003 eV/Å, and found its force constants by perturbation theory, at 300 eV and Γ. They were interpolated to 4×4×4 wavevectors, with the long-ranged forces of the Born charges. A mode's diffusivity sums its couplings to the others by the heat flux, and we gave that sum's delta function a Gaussian's standard deviation of 0.35 meV, which is four spacings of the lower half of the modes. The modes have Bose–Einstein statistics, and the structure is frozen at every temperature. Anharmonicity, the long free paths of sound waves, any electrons' heat and a film's interfaces are left out.", "known_error": "It usually reads low, and it failed its check on changes. For about 35 chalcogenide glasses and films at room temperature, it gave a median of about 0.75 of the measured value, and 0.6 to 1.15 for eight in ten. Most bulk selenides read about 0.7, as did Ge₂Sb₂Te₅, the best-measured film, while one laboratory's films and two Te-rich glasses mostly read high. It followed the changes among bulk Ge–Ga–Se glasses, but among like tellurides it did worse than assuming none. Other temperatures are unchecked, and many such glasses soften or crystallise below 600 K.", "at_300_k_w_per_m_k": 0.119, "along_x_y_and_z_at_300_k_w_per_m_k": [0.12, 0.146, 0.0913], "by_temperature_w_per_m_k": {"100 K": 0.11, "150 K": 0.115, "200 K": 0.117, "250 K": 0.118, "300 K": 0.119, "400 K": 0.12, "500 K": 0.12, "600 K": 0.12}}, "dielectric_response": {"method": "Perturbation theory in r²SCAN+rVV10 by our DFT code, on one shifted k-point, with the ions' part from the harmonic modes at Γ. One soft mode can dominate that part in a cell.", "known_error": "These weren't checked against measurements, and defect levels in a quenched cell's gap can inflate them. In 99 chalcogenide cells the electronic constant was a median 6% above that of a method in VASP, and the static one 9%. In this cell, the program warned that the k-points may be too few for this response.", "electronic_dielectric_constant": 8.54, "static_dielectric_constant": 12.1, "mean_born_charges_e": {"Ge": 2.39, "Se": -1.33, "Te": -0.16}}, "run_times": ["r²SCAN+rVV10 relaxation, perturbation theory with a field and Allen–Feldman sums in our DFT code (100 atoms): 2,824 s on 16 vCPUs (AMD EPYC)."]}